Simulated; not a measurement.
{"formula": "TlY2F7", "space_group": "Cmmm", "property": "refractive index and optical absorption", "method": {"name": "r²SCAN by independent particles, moved to HSE06's gap, without excitons, local fields, phonons or spin–orbit coupling", "program": "dft", "known_error": "In our tests on 54 crystals with direct gaps over 1.2 eV, it missed the refractive index measured below the gap by 3% on average, while Abbe numbers were about a quarter too high, and absorption near the edge was often only half the measured."}, "notes": ["If p, d or f levels of Tl form a band edge, spin–orbit coupling mixes them, which can shrink the spread between polarisations.", "The onsets share the error of HSE06's gap. In our tests on ten halides of Tl or Pb, HSE06 without spin–orbit coupling missed the measured gap by 0.3 eV on average, either way.", "In our tests on five halides of Tl or Pb, HSE06's gap with the coupling was 0.4 to 1.0 eV narrower than the measured one.", "Coordinates of k are in the reciprocal axes of the conventional cell.", "The remaining notes are on the crystal's structure and ground state.", "The gap of a halide in r²SCAN is typically 25 to 35% too narrow, by our tests.", "With spin–orbit coupling a gap in r²SCAN is usually too narrow, so it needn't be nearer the real one than the gap without."], "caution": "Some of these results are doubtful; see the notes after them.", "structure": {"cell": {"a": 7.008, "b": 11.289, "c": 4.347}, "sites": [["Tl", "2a", 0, 0, 0], ["Y", "4j", 0, 0.3067, 0.5], ["F", "2c", 0.5, 0, 0.5], ["F", "4i", 0, 0.2925, 0], ["F", "8q", 0.1891, 0.1446, 0.5]], "relaxed_in": "r²SCAN", "starting_structure": "a calculated one, made by putting other elements into a structure from the Materials Project or the Crystallography Open Database and relaxing it with the learned potential PET-OMat"}, "values": {"refractive_index_at_long_wavelengths": 1.56, "electronic_permittivity": 2.44, "refractive_index_at_589_nm": 1.58, "refractive_index_at_589_nm_by_polarisation": {"along a": 1.57, "along b": 1.58, "along c": 1.57}, "birefringence_at_long_wavelengths": 0.009, "birefringence_at_589_nm": 0.009, "abbe_number": 55, "onset_of_direct_absorption_at_1_per_μm_eV": 6.93, "onset_above_band_gap_eV": 0.31, "onset_of_direct_absorption_at_10_per_μm_eV": 7.05, "direct_absorption_at_589_nm_per_μm": 0, "efficiency_of_an_ideal_solar_cell_0.5_μm_thick_by_direct_absorption_percent": 0.0}, "ground_state": {"method": "r²SCAN", "program": "dft", "energy_above_hull_meV_per_atom": 37, "magnetic_order": "none"}, "notes_on_the_results": {"notes": ["Every transition is moved up by 0.91 eV, which makes the least direct gap 6.93 eV, as in HSE06. The band gap in HSE06 is 6.62 eV, and without phonons nothing is absorbed between the two.", "The transition across r²SCAN's least direct gap, at the zone-boundary point k = (0.5, 0.5, 0), is allowed: its Kane energy 2|p|²/m is 1.79 eV, as a mean over polarisations (3.5 along a, 1.8 along b and 0.00 along c).", "Some polarisation reaches 1 per μm at 6.93 eV, and at 7.64 eV all of them do, a spread of 0.71 eV. By axis, it is first reached at 6.93 eV along a, 6.93 eV along b and 7.64 eV along c.", "Up to 14 eV, the mean ε₂, smoothed by 0.1 eV, has peaks of 2.6 at 8.0 eV, 2.5 at 11.0 eV and 2.8 at 12.7 eV.", "Spin–orbit coupling, which is left out, narrows the least direct gap by 0.28 eV, and may move the onsets by as much."]}, "run_times": {"this_property": ["HSE06 single point with band energies (10 atoms, 45 k-points, bands at 5 k-points): 11 s on 16 vCPUs (AMD EPYC).", "r²SCAN single point with independent-particle optics (10 atoms, 96 k-points, 24-point k-mesh for the optics, 90 bands, k·p interpolation between the k-points): 46 s on 4 vCPUs (Intel Xeon).", "r²SCAN single point with independent-particle optics (10 atoms, 96 k-points, 1 k-point for the optics, 34 empty bands): 19 s on 4 vCPUs (Intel Xeon).", "Together these used 7.3 vCPU-minutes."]}}